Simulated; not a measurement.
{"formula": "Ni2FeO2(BO3)", "space_group": "Pbam", "property": "band gap", "method": {"name": "HSE06, without phonons or spin–orbit coupling", "program": "dft", "known_error": "In our tests on 44 magnetic insulators of 3d metals, HSE06 missed the measured gap, mostly an edge of absorption, by 0.7 eV on average, and was usually too wide."}, "notes": ["The least direct gap is taken within one spin.", "HSE06's band edges were sought on its k-mesh, at points where the ground state's bands lie at or near their edges, and where its own levels pointed to a narrower gap. So a place that symmetry doesn't fix is usually taken from those bands, and is only rough.", "Excitations within a partly filled d shell can absorb light far below this gap.", "Coordinates of k are in the reciprocal axes of the conventional cell.", "The remaining notes are on the crystal's structure and ground state.", "r²SCAN+U can choose the wrong magnetic order, or give one to a crystal that really has none."], "structure": {"cell": {"a": 9.234, "b": 12.253, "c": 3.001}, "sites": [["Ni", "2a", 0, 0, 0], ["Ni", "2d", 0, 0.5, 0.5], ["Ni", "4g", -0.0004, 0.2827, 0], ["Fe", "4h", 0.2385, 0.8857, 0.5], ["B", "4h", 0.2264, 0.14, 0.5], ["O", "4g", 0.1063, 0.8558, 0], ["O", "4g", 0.1168, 0.4235, 0], ["O", "4h", 0.1247, 0.641, 0.5], ["O", "4h", 0.1513, 0.2376, 0.5], ["O", "4h", 0.1502, 0.0426, 0.5]], "relaxed_in": "r²SCAN+U (U = 2.4 eV on Ni and 2.5 eV on Fe)", "starting_structure": "a measured one from the Crystallography Open Database"}, "values": {"band_gap_eV": 2.77, "gap_type": "between opposite spins", "valence_top_at": "near k = (0.26, 0, 0)", "conduction_bottom_at": "zone-boundary point k = (0.5, 0, 0)", "least_direct_gap_eV": 2.83, "least_direct_gap_at": "Γ", "sizes_of_the_largest_moments_within_atomic_spheres_μB": {"Fe": 4.01, "Ni": 1.72, "O": 0.25}}, "ground_state": {"method": "r²SCAN+U", "program": "dft", "energy_above_hull_meV_per_atom": 0, "band_gap_eV": 1.84, "magnetic_order": "ferrimagnetic"}, "notes_on_the_results": {"notes": ["The valence top is in the majority spin, and the conduction bottom in the other.", "At their nearest, the two edges' k-points lie 0.17 Å⁻¹ apart."]}, "run_times": {"this_property": ["HSE06 single point with band energies (36 atoms, 24 k-points, bands at 6 k-points, spin-polarised): 92 s on 16 vCPUs (AMD EPYC)."]}}